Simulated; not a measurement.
{"formula": "MnTiO3", "space_group": "R-3", "property": "relaxed structure and ground state", "method": {"name": "SCAN", "program": "VASP 6.6.1", "in_general": "The crystal is relaxed with density functional theory in VASP, a plane-wave PAW code, using SCAN, a meta-GGA functional, with spin. DFT starts from a learned potential's guess (PET-MAD or PET-OMat) where that lies near the starting structure, and from the starting structure too where the guess goes far. A few collinear magnetic orders are tried wherever a moment survives, and the relaxation keeps the starting symmetry unless such an order lowers it. All this is at 0 K, for perfectly ordered crystals, without zero-point energy, spin–orbit coupling, a Hubbard U or long-range dispersion forces. VASP gives the energies, forces and stresses, and our own optimiser moves the atoms and the cell, with the stress corrected for the finite cutoff."}, "values": {"volume_Å3_per_atom": 10.67, "density_g_per_cm3": 4.69, "formation_energy_eV_per_atom": -2.834, "band_gap_eV": 1.88, "least_direct_gap_eV": 1.96, "magnetic_order": "antiferromagnetic", "net_spin_moment_μB_per_formula_unit": 0.0, "largest_atomic_spin_moment_μB": 4.05}, "structure": {"cell": {"a": 5.106, "c": 14.181}, "sites": [["Mn", "6c", 0, 0, 0.142], ["Ti", "6c", 0, 0, 0.3531], ["O", "18f", 0.0152, 0.3745, 0.922]], "relaxed_in": "SCAN", "starting_structure": "a measured one from the Crystallography Open Database", "before_relaxation": {"space_group": "R-3", "cell": {"a": 5.139, "c": 14.286}, "sites": [["Mn", "6c", 0, 0, 0.1398], ["Ti", "6c", 0, 0, 0.3522], ["O", "18f", 0.0133, 0.3759, 0.9241]]}}, "measured": ["Measured at an unlisted temperature: a = 5.139 Å and c = 14.286 Å (Liferovich and Mitchell, Physics and Chemistry of Minerals, 2005; COD 9007384). The relaxed volume is 2.0% smaller. In the measured cell, the relaxed fractional coordinates put every atom within 0.04 Å of its measured place."], "notes_on_the_results": {"notes": ["Relaxed MnTiO₃: space group R-3, 10 atoms in the primitive cell, 10.67 Å³ per atom, 4.69 g/cm³", "Neighbours: Mn has 6 O (3 at 2.08 and 3 at 2.24 Å) [MnO₆ octahedron, angles 74 to 102°]. Ti has 6 O (3 at 1.88 and 3 at 2.09 Å) [TiO₆ octahedron, uneven bonds, angles 81 to 102°]. O has 2 Ti at 1.88 and 2.09 Å and 2 Mn at 2.08 and 2.24 Å. The shortest Mn–Ti distance is 2.99 Å, Ti–Ti 3.00 Å and Mn–Mn 3.03 Å.", "Formation energy: −2.834 eV per atom, from antiferromagnetic δ-Mn (space group Im-3m, not its usual form), ω-Ti (space group P6/mmm, ferrimagnetic in SCAN, unlike the real metal; SCAN puts this form 27 meV per atom lower than hcp Ti) and O₂ molecules.", "Magnetism: antiferromagnetic, with no net moment. Spins are opposed in all of the Mn–Mn pairs at 3.03 Å and in all at 4.03 Å. The spins form alternating (012) layers, 1.6 to 2.1 Å apart. The moments within atomic spheres, whose radii are about 0.4 of each atom's shortest bond and so grow with it, are Mn ±4.05 μB.", "This is the lowest state found from eight collinear starts. On the structure relaxed from parallel spins, rougher runs with fewer k-points give the states these energies in meV per Mn, by the share of Mn–Mn pairs that are opposed: this order (all at 3.05 Å and all at 3.96 Å), −48; all at 3.05 Å and none at 3.96 Å, −45; 2/3 at 3.05 Å and none at 3.96 Å, −35; 2/3 at 3.05 Å and all at 3.96 Å, −31; parallel, 0. With each relaxed and with the full k-points, this state lies 50 meV per Mn below parallel spins. The list leaves out further states, from −20 up.", "Band gap (SCAN): 1.88 eV, indirect, from a point near k = (0.42, −0.04, 0.76) to a point near k = (0.09, 0.4, 0.7). The least direct gap is 1.96 eV, at a point near k = (0.11, 0.39, 0.22). Here k is in the reciprocal axes of the conventional cell."]}, "run_times": {"this_calculation": ["VASP, SCAN single point, 6 runs (spin-polarised, light settings): from 3.2 min (10 atoms, 4×4×4 k-mesh) to 7.2 min (20 atoms, 25 k-points) on 4 vCPUs, summing to 28 min.", "VASP, SCAN single point, 6 runs (spin-polarised): from 4.5 min (10 atoms, 6×6×6 k-mesh) to 7.0 min (20 atoms, 32 k-points, light settings) on 16 vCPUs, summing to 35 min.", "The learned potential PET-OMat, finite-difference Hessian to precondition DFT's relaxation, 2 runs (10 atoms): 10 to 12 s each on 4 vCPUs (Intel Xeon).", "VASP, SCAN relaxation, 2 runs (10 atoms, spin-polarised, 4 steps): 5.5 min (50 k-points) and 6.6 min (4×4×4 k-mesh) on 16 vCPUs (AMD EPYC).", "VASP, SCAN single point with band energies (10 atoms, 6×6×6 k-mesh, bands at 181 k-points, spin-polarised): 13 min on 16 vCPUs (AMD EPYC).", "Together these used 18 vCPU-hours."]}}